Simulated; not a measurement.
{"material": "amorphous Si₀.₉La₀.₁O₁.₆₇N₀.₁₉ on 4H-SiC", "family": "amorphous insulators on GaN and silicon carbide", "design": {"channel": "4H-SiC", "host": "Si", "guest": "La", "share": 0.1, "nitrogen": 0.1}, "what": "one cell of amorphous Si₀.₉La₀.₁O₁.₆₇N₀.₁₉", "formula": "La4N8O66Si36", "method": "Quenched from the melt with the learned potential PET-MAD, which also gave the vibrations, and relaxed with its cell in r²SCAN (our DFT code). The gap with vibrations is from one snapshot, so its difference from the gap at rest is noisy. A gap is at Γ. It passes over one filled level for every 20 anions, and up to as many empty ones that are spread over fewer than ten atoms. The optical permittivity is from r²SCAN in VASP.", "check_against_measurements": {"summary": "Barriers for holes were compared with 18 photoemission values from three groups, mostly of simple oxides on GaN. A change of insulator within one group's values was 0.63 eV off, against 1.03 eV for predicting no change, but among the metal oxides alone it was hardly better than predicting no change. Barriers for electrons failed the same check (1.6 eV off, no better than no change), and oxynitrides, the interface's own dipole and the other properties are unchecked.", "properties": {"barrier for holes": {"bar": "missed, with an error in a change of 0.63 eV, where 0.5 was allowed and predicting no change gives 1.03", "least_change_taken_as_resolved": "0.65 eV"}}, "failed": {"barrier for electrons": "an error in a change of 1.63 eV, against a bar of 0.50 and 1.60 for predicting no change"}}, "known_limit": "Against 12 measured cases on GaN and SiC, ten of this method's conduction edges were within about 0.8 eV, as often high as low. MgO's was about 3 eV too low, and that of an oxide of Al and Ti 1.5 eV too high. So a change in the barrier for electrons between insulators was no better than predicting none.", "caveats": ["By our own rule, a cell is partly crystallised if its cations' strongest Bragg peak is over half a perfect crystal's. Glassy ones have 0.15 to 0.4 of it, and some lie between.", "The hybrid's gaps of these glasses can miss those of real films by about 2 eV either way. Silica's is 9.9 eV against a measured 8.9 (Afanas'ev and Stesmans, 2000), and MgO's barriers on GaN are 2.3 eV for holes and 0.1 for electrons, against a measured 1.2 and 2.8 (Supardan and colleagues, 2019)."], "quench_ps": 13.8, "partly_crystallised": false, "density_g_cm3": 2.643, "optical_permittivity_zz": 2.445, "gap_ev": {"r2scan": 4.401, "hse06": 5.342, "dielectric_dependent_pbe0": 7.526, "dielectric_dependent_pbe0_with_vibrations": 7.398}, "cations": {"La": {"anions_around": 4.75, "median_bond_angstrom": 2.366}, "Si": {"anions_around": 4.0, "median_bond_angstrom": 1.634}}, "largest_force_left_ev_angstrom": 0.031, "structure_from_learned_potential": {"lattice_angstrom": [[11.977, 0.0, 0.0], [0.0, 11.977, 0.0], [0.0, 0.0, 11.977]], "sites_fractional": [["O", 0.5442, 0.7221, 0.2245], ["O", 0.2496, 0.3554, 0.8169], ["O", 0.7349, 0.6429, 0.6228], ["O", 0.5496, 0.9098, 0.7151], ["Si", 0.0096, 0.4931, 0.7027], ["Si", 0.8647, 0.6062, 0.2547], ["Si", 0.8081, 0.6373, 0.7338], ["Si", 0.8249, 0.3573, 0.2613], ["O", 0.243, 0.0695, 0.2944], ["O", 0.8843, 0.5252, 0.7516], ["N", 0.6, 0.2862, 0.5978], ["Si", 0.4935, 0.655, 0.1144], ["O", 0.8854, 0.3688, 0.3837], ["N", 0.2955, 0.3015, 0.0445], ["O", 0.7688, 0.0991, 0.1695], ["Si", 0.772, 0.795, 0.116], ["Si", 0.6161, 0.4097, 0.5318], ["O", 0.1104, 0.7961, 0.1244], ["O", 0.0959, 0.5183, 0.353], ["Si", 0.4704, 0.7999, 0.727], ["O", 0.9775, 0.0807, 0.2397], ["Si", 0.8926, 0.1449, 0.1555], ["O", 0.4461, 0.7471, 0.8461], ["Si", 0.765, 0.3619, 0.9119], ["O", 0.4522, 0.5313, 0.1388], ["O", 0.2195, 0.1823, 0.7009], ["Si", 0.2711, 0.2112, 0.5757], ["O", 0.0733, 0.6462, 0.9696], ["O", 0.736, 0.0741, 0.8978], ["O", 0.0985, 0.6976, 0.4809], ["O", 0.5045, 0.089, 0.6034], ["N", 0.6222, 0.6593, 0.4339], ["O", 0.8869, 0.8651, 0.1299], ["Si", 0.0336, 0.5834, 0.4504], ["O", 0.5238, 0.7127, 0.6415], ["O", 0.8942, 0.7426, 0.7295], ["N", 0.1088, 0.5764, 0.758], ["O", 0.7533, 0.1566, 0.6977], ["O", 0.0024, 0.8703, 0.3117], ["Si", 0.9942, 0.8114, 0.1923], ["Si", 0.6377, 0.7314, 0.324], ["Si", 0.5752, 0.2914, 0.319], ["O", 0.7445, 0.4826, 0.9701], ["Si", 0.1514, 0.5597, 0.8931], ["O", 0.8951, 0.5877, 0.394], ["O", 0.4725, 0.898, 0.503], ["O", 0.8243, 0.4862, 0.2132], ["O", 0.3215, 0.7095, 0.5141], ["Si", 0.2011, 0.3287, 0.9461], ["O", 0.2433, 0.8128, 0.894], ["Si", 0.7619, 0.914, 0.456], ["Si", 0.8154, 0.0748, 0.7862], ["Si", 0.6575, 0.2502, 0.7213], ["O", 0.5596, 0.5121, 0.5955], ["O", 0.2835, 0.6013, 0.908], ["O", 0.2522, 0.0967, 0.5093], ["O", 0.8919, 0.3188, 0.9221], ["Si", 0.2203, 0.7394, 0.4267], ["La", 0.2917, 0.2501, 0.2346], ["O", 0.3955, 0.7297, 0.0548], ["Si", 0.9709, 0.2067, 0.9232], ["Si", 0.0881, 0.6604, 0.102], ["O", 0.2046, 0.3342, 0.5788], ["Si", 0.6091, 0.6367, 0.5678], ["O", 0.0444, 0.3612, 0.7239], ["O", 0.7177, 0.3571, 0.784], ["O", 0.0672, 0.0312, 0.4317], ["Si", 0.5157, 0.1958, 0.52], ["O", 0.7176, 0.6485, 0.8334], ["N", 0.5555, 0.1697, 0.3872], ["O", 0.8418, 0.84, 0.5369], ["Si", 0.9703, 0.9997, 0.3462], ["Si", 0.5534, 0.9666, 0.5914], ["O", 0.9361, 0.1278, 0.8182], ["O", 0.3918, 0.2524, 0.5322], ["La", 0.4716, 0.377, 0.0384], ["O", 0.3477, 0.8448, 0.6712], ["N", 0.981, 0.5051, 0.5564], ["O", 0.2454, 0.6674, 0.3171], ["O", 0.0283, 0.8914, 0.6574], ["Si", 0.3536, 0.8424, 0.5324], ["Si", 0.8679, 0.4629, 0.4785], ["Si", 0.2092, 0.54, 0.2762], ["La", 0.6055, 0.0343, 0.2001], ["Si", 0.1727, 0.3128, 0.7128], ["Si", 0.3385, 0.7269, 0.9308], ["O", 0.7615, 0.7021, 0.2402], ["O", 0.1296, 0.4448, 0.96], ["O", 0.828, 0.9532, 0.7312], ["O", 0.8444, 0.003, 0.3956], ["Si", 0.6325, 0.1551, 0.9355], ["O", 0.1734, 0.5686, 0.1482], ["N", 0.9732, 0.6674, 0.1935], ["Si", 0.2025, 0.0195, 0.4107], ["O", 0.9439, 0.133, 0.0327], ["N", 0.2438, 0.8818, 0.4457], ["O", 0.6847, 0.8617, 0.3527], ["O", 0.5907, 0.6351, 0.0175], ["O", 0.5669, 0.3967, 0.4066], ["La", 0.1518, 0.7766, 0.7329], ["O", 0.4889, 0.2922, 0.2126], ["O", 0.6674, 0.8715, 0.1123], ["O", 0.9004, 0.2785, 0.1853], ["O", 0.1021, 0.2344, 0.9242], ["Si", 0.7104, 0.6139, 0.9622], ["O", 0.6752, 0.9741, 0.538], ["O", 0.751, 0.4396, 0.5321], ["Si", 0.8992, 0.8618, 0.6607], ["O", 0.7, 0.3112, 0.264], ["O", 0.5522, 0.111, 0.0305], ["O", 0.5735, 0.1985, 0.818], ["O", 0.7962, 0.6957, 0.028], ["O", 0.2792, 0.4302, 0.2885], ["O", 0.6821, 0.278, 0.9833]]}, "structure_after_r2scan": {"lattice_angstrom": [[11.896, -0.021, -0.106], [-0.021, 12.077, 0.066], [-0.106, 0.066, 11.96]], "sites_fractional": [["O", 0.5469, 0.7233, 0.2233], ["O", 0.2499, 0.3568, 0.8123], ["O", 0.7364, 0.6399, 0.6239], ["O", 0.5586, 0.9085, 0.7098], ["Si", 0.0099, 0.4972, 0.706], ["Si", 0.8653, 0.6036, 0.2545], ["Si", 0.8063, 0.6379, 0.7382], ["Si", 0.8279, 0.3558, 0.266], ["O", 0.2497, 0.0734, 0.3049], ["O", 0.8851, 0.5285, 0.756], ["N", 0.5949, 0.2869, 0.5934], ["Si", 0.4898, 0.658, 0.1166], ["O", 0.8906, 0.3696, 0.3881], ["N", 0.301, 0.3073, 0.0415], ["O", 0.7691, 0.101, 0.1676], ["Si", 0.7719, 0.7912, 0.1145], ["Si", 0.614, 0.4107, 0.5287], ["O", 0.1135, 0.7916, 0.1264], ["O", 0.097, 0.5175, 0.356], ["Si", 0.4774, 0.8005, 0.725], ["O", 0.9793, 0.0776, 0.2385], ["Si", 0.8937, 0.1465, 0.1566], ["O", 0.4524, 0.7519, 0.8461], ["Si", 0.7599, 0.3599, 0.9109], ["O", 0.4365, 0.541, 0.1451], ["O", 0.2128, 0.1795, 0.7092], ["Si", 0.2631, 0.2016, 0.5823], ["O", 0.075, 0.647, 0.9704], ["O", 0.7358, 0.0771, 0.8969], ["O", 0.1032, 0.6953, 0.4807], ["O", 0.5043, 0.088, 0.5996], ["N", 0.6229, 0.6586, 0.4339], ["O", 0.8885, 0.8601, 0.1252], ["Si", 0.0361, 0.5821, 0.4524], ["O", 0.5274, 0.7107, 0.6431], ["O", 0.8878, 0.7466, 0.7378], ["N", 0.1104, 0.5819, 0.7576], ["O", 0.7523, 0.1596, 0.6958], ["O", 0.0044, 0.8674, 0.3094], ["Si", 0.9961, 0.8075, 0.1911], ["Si", 0.6403, 0.7312, 0.3246], ["Si", 0.5741, 0.2958, 0.3163], ["O", 0.7396, 0.4787, 0.9697], ["Si", 0.1542, 0.5655, 0.8926], ["O", 0.8958, 0.5871, 0.3941], ["O", 0.4772, 0.8966, 0.4994], ["O", 0.8225, 0.4842, 0.2158], ["O", 0.3301, 0.7068, 0.511], ["Si", 0.2039, 0.3327, 0.9425], ["O", 0.2484, 0.8213, 0.8917], ["Si", 0.7623, 0.9148, 0.4551], ["Si", 0.8146, 0.0781, 0.7861], ["Si", 0.6537, 0.2499, 0.7178], ["O", 0.5592, 0.5114, 0.5937], ["O", 0.2867, 0.6105, 0.9079], ["O", 0.2511, 0.0819, 0.5255], ["O", 0.8883, 0.3194, 0.9219], ["Si", 0.2249, 0.7359, 0.425], ["La", 0.3009, 0.2502, 0.2347], ["O", 0.4001, 0.7405, 0.0535], ["Si", 0.9703, 0.2102, 0.9235], ["Si", 0.0894, 0.6573, 0.1036], ["O", 0.1915, 0.3211, 0.5764], ["Si", 0.6098, 0.6352, 0.5676], ["O", 0.042, 0.3654, 0.7269], ["O", 0.7119, 0.3572, 0.7821], ["O", 0.0702, 0.026, 0.4318], ["Si", 0.5072, 0.1968, 0.5174], ["O", 0.7119, 0.6452, 0.8345], ["N", 0.5384, 0.1771, 0.3819], ["O", 0.8351, 0.8395, 0.5421], ["Si", 0.9734, 0.9953, 0.3442], ["Si", 0.5569, 0.9687, 0.5869], ["O", 0.9364, 0.1306, 0.8192], ["O", 0.3817, 0.2474, 0.537], ["La", 0.4693, 0.3966, 0.0338], ["O", 0.3536, 0.8438, 0.6677], ["N", 0.9815, 0.5078, 0.5596], ["O", 0.2481, 0.6635, 0.3167], ["O", 0.0235, 0.8927, 0.6584], ["Si", 0.3593, 0.8388, 0.5295], ["Si", 0.869, 0.4628, 0.4807], ["Si", 0.2109, 0.5363, 0.2792], ["La", 0.6053, 0.0297, 0.1931], ["Si", 0.1671, 0.31, 0.7128], ["Si", 0.3431, 0.7352, 0.9287], ["O", 0.7634, 0.7012, 0.2415], ["O", 0.1356, 0.4492, 0.9567], ["O", 0.8255, 0.9568, 0.7333], ["O", 0.8481, 0.9988, 0.394], ["Si", 0.6291, 0.1541, 0.932], ["O", 0.1725, 0.5631, 0.1503], ["N", 0.9738, 0.6645, 0.1931], ["Si", 0.2062, 0.0156, 0.4162], ["O", 0.9465, 0.1384, 0.0348], ["N", 0.2474, 0.8773, 0.4432], ["O", 0.6861, 0.8604, 0.3517], ["O", 0.584, 0.6222, 0.0199], ["O", 0.5658, 0.4009, 0.4018], ["La", 0.1521, 0.7835, 0.7331], ["O", 0.495, 0.3049, 0.2036], ["O", 0.6677, 0.8681, 0.1081], ["O", 0.9036, 0.278, 0.1911], ["O", 0.1017, 0.2411, 0.9233], ["Si", 0.7049, 0.6088, 0.9632], ["O", 0.6764, 0.9827, 0.5294], ["O", 0.7505, 0.4393, 0.5304], ["Si", 0.8936, 0.8633, 0.6658], ["O", 0.7041, 0.3063, 0.2725], ["O", 0.5511, 0.103, 0.025], ["O", 0.5703, 0.1952, 0.8125], ["O", 0.7907, 0.6898, 0.0302], ["O", 0.279, 0.426, 0.2945], ["O", 0.6769, 0.2759, 0.9812]]}, "run_times": ["r²SCAN and HSE06 on the channel's crystal in our DFT code (8 atoms): 8 s on 16 vCPUs (Intel Xeon).", "melt, quench and vibrations of the glass with PET-MAD, 6 runs (114 atoms): 1,972 to 2,677 s each on 4 vCPUs (AMD EPYC).", "r²SCAN relaxation of the glass in our DFT code, 6 runs (114 atoms): 191 to 504 s each on 16 vCPUs (Intel Xeon).", "levels of the glass in our DFT code, once with HSE06 and twice with dielectric-dependent PBE0, 6 runs (114 atoms): 348 to 663 s each on 16 vCPUs (Intel Xeon).", "melt and quench of the insulator on the channel with PET-MAD, 10 runs (288 atoms): 1,220 to 2,070 s each on 16 vCPUs (AMD EPYC).", "r²SCAN relaxation of the stack in our DFT code, 10 runs (384 atoms): 210 to 698 s each on 16 vCPUs (Intel Xeon)."]}